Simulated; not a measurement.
{"formula": "Pa2AmO6", "space_group": "P-3m1", "property": "magnetic ground state among collinear orders", "method": {"name": "r²SCAN", "program": "dft", "known_error": "On compounds of Ce, Yb and the actinides in our tests, it told rightly whether a magnet has a net moment or is an antiferromagnet in 29 of 41, and gave moments to 30 of 43 that have no magnetic order."}, "notes": ["The moments are spins alone, and a site's is that within a sphere whose radius is about 0.4 of its atom's shortest bond.", "The values with spin–orbit coupling rest on a further run, with no atom moved and the spins started along c. All the others leave it out.", "Nearly all the compounds of Am from which the hull is built are copies of like elements' compounds, so a missing competing phase is likelier than usual.", "Few compounds of Pa have been made, so a missing competing phase is likelier than usual.", "A partly filled 5f shell has several states in r²SCAN, and a calculation can end in one that is up to 0.1 eV per atom above the lowest, with another gap and another ranking of the magnetic orders. In our tests against measurement, r²SCAN bound trivalent americium too weakly, by about 0.8 eV for each Am atom, and tetravalent by 0.4. So it can make americium divalent where it really isn't.", "The moments on americium are the spins alone, without the orbital moment. In trivalent americium, the usual kind, the orbital moment cancels the spin, so americium may really have no moment.", "r²SCAN can give a metal moments that are too large, or that the real one lacks, and can choose the wrong order."], "caution": "Some of these results are doubtful; see the notes after them.", "values": {"magnetic_order": "antiferromagnetic", "kind_of_order_is_decided_in_this_method": true, "net_moment_μB_per_formula_unit": 0.0, "site_moments_μB": {"Pa": [0.18, -0.18], "Am": [5.66, -5.66]}, "with_spin_orbit": {"sizes_of_spin_moments_μB": {"Pa": 0.05, "Am": 5.44}}, "without_it_on_the_same_k_points": {"sizes_of_spin_moments_μB": {"Pa": 0.18, "Am": 5.66}}, "list_of_orders": [{"order": "the ground state's order (spins opposed in 2/3 of the Am–Am pairs at 3.90 Å, 2/3 at 6.75 Å and all at 9.35 Å)", "energy_meV_per_magnetic_atom": -11.7}, {"order": "spins opposed in 2/3 of the Am–Am pairs at 3.90 Å, 2/3 at 6.75 Å and half at 9.35 Å", "energy_meV_per_magnetic_atom": -9.7}, {"order": "spins opposed in 2/3 of the Am–Am pairs at 3.90 Å, 2/3 at 6.75 Å and none at 9.35 Å", "energy_meV_per_magnetic_atom": -6.3}, {"order": "spins opposed in 2/3 of the Am–Am pairs at 3.90 Å, 1/3 at 6.75 Å and all at 9.35 Å", "energy_meV_per_magnetic_atom": -4.3}, {"order": "parallel spins", "energy_meV_per_magnetic_atom": 0}]}, "structure": {"cell": {"a": 3.897, "c": 9.343}, "sites": [["Pa", "2d", "1/3", "2/3", 0.3316], ["Am", "1a", 0, 0, 0], ["O", "2c", 0, 0, 0.2693], ["O", "2d", "1/3", "2/3", 0.1028], ["O", "2d", "1/3", "2/3", 0.5823]], "relaxed_in": "r²SCAN", "starting_structure": "a guess, made by putting other elements into another crystal's structure, with its cell estimated from like compounds, by learned potentials and a fit to DFT's volumes"}, "ground_state": {"method": "r²SCAN", "program": "dft", "energy_above_hull_meV_per_atom": 6}, "notes_on_the_results": {"notes": ["By their coarse meshes of k-points, the list's energies can be several meV off.", "Spins are opposed in 2/3 of the Am–Am pairs at 3.90 Å. The spins form alternating (011) layers, 3.2 Å apart.", "This is the lowest state found from 11 collinear starts. The list's distances and energies, per Am, are from rougher runs with fewer k-points, on the structure to which parallel spins first relaxed. With the two compared states relaxed and with the full k-points, this state lies 6.6 meV per Am below parallel spins. The list leaves out further states, from −1.8 up.", "Parallel spins gain 7.0 meV per Am on leaving the crystal's symmetry, under which the electrons share a degenerate level's orbitals equally. That comes from filling some of those orbitals rather than others, together with the distortion, and mostly from the filling if the atoms hardly move. The comparison of the orders allows for it.", "Spin–orbit coupling, which the search of orders leaves out, splits an f shell's levels by itself, so the real crystal may gain nothing by distorting.", "r²SCAN puts the filled 5f levels of protactinium and americium too high and the empty ones too low, which can close a gap. Such salts are usually insulators, so the real crystal may well have a gap.", "Spin–orbit coupling takes the ground state's density of states at the Fermi level from 0.50 to 0.82 per eV per atom. So large a change may come from a sharp peak, and is then unreliable."]}}